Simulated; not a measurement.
{"formula": "Zr4Au3In", "space_group": "P4/mmm", "property": "Bader charges", "method": {"name": "r²SCAN, with Bader's analysis of the density", "program": "our DFT code", "known_error": "In our tests on over 100 crystals, our DFT code's and VASP's mean charges of an element differed by 0.01 e in the median, and by about 0.3 e at most, in perchlorates, where our DFT code's match a calculation with all the electrons."}, "notes": ["Sites are numbered by element in the order of the structure's list, and are given only where an element's atoms differ by 0.05 e or more.", "A Bader charge is not an oxidation state: in a salt it's usually smaller, and in an alloy it also counts how the atoms share the space.", "Our own script averages the atoms' charges, and gives any maximum of the density on a bond between two like atoms of a non-metal or metalloid to those atoms.", "Electrons between the atoms, as in an electride, count as an atom's unless the density has a maximum there.", "The values leave out spin–orbit coupling."], "caution": "The crystal's structure or ground state is in some doubt; see the notes after the results.", "values": {"mean_charges_e": {"Zr": 1.32, "Au": -1.54, "In": -0.64}, "charges_of_unlike_sites_e": {"Au1": -1.47, "Au2": -1.7, "Au3": -1.45}, "mean_basin_volumes_Å3": {"Zr": 15.7, "Au": 25.2, "In": 23.1}}, "structure": {"cell": {"a": 4.411, "c": 8.311}, "sites": [["Zr", "4i", 0, 0.5, 0.2426], ["Au", "1a", 0, 0, 0], ["Au", "1b", 0, 0, 0.5], ["Au", "1c", 0.5, 0.5, 0], ["In", "1d", 0.5, 0.5, 0.5]], "relaxed_in": "r²SCAN", "starting_structure": "a calculated one from the Alexandria database"}, "ground_state": {"method": "r²SCAN", "program": "our DFT code", "energy_above_hull_meV_per_atom": 59, "magnetic_order": "antiferromagnetic"}, "notes_on_the_results": {"notes": ["The remaining notes are on the crystal's structure and ground state.", "DFT often gives a metal weak moments that the real one lacks, so this one's may not be real."]}, "run_times": {"this_property": ["Our DFT code, r²SCAN single point with Bader charges, 2 runs (8 atoms, 512 k-points, spin-polarised): 3.1 to 6.5 min each on 4 vCPUs (Intel Xeon)."]}}